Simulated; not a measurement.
{"formula": "Ta2NbSe6", "space_group": "C2/m", "property": "Bader charges", "method": {"name": "r²SCAN+rVV10, with Bader's analysis of the density", "program": "our DFT code", "known_error": "In our tests on over 100 crystals, our DFT code's and VASP's mean charges of an element differed by 0.01 e in the median, and by about 0.3 e at most, in perchlorates, where our DFT code's match a calculation with all the electrons."}, "notes": ["A Bader charge is not an oxidation state: in a salt it's usually smaller, and in an alloy it also counts how the atoms share the space.", "Our own script averages the atoms' charges, and gives any maximum of the density on a bond between two like atoms of a non-metal or metalloid to those atoms.", "Electrons between the atoms, as in an electride, count as an atom's unless the density has a maximum there.", "The values leave out spin–orbit coupling."], "values": {"mean_charges_e": {"Ta": 1.76, "Nb": 1.43, "Se": -0.83}, "mean_basin_volumes_Å3": {"Ta": 13.3, "Nb": 13.8, "Se": 27.3}}, "structure": {"cell": {"a": 16.437, "b": 3.493, "c": 7.544, "beta": 109.61}, "sites": [["Ta", "4i", 0.3479, 0, 0.6934], ["Nb", "2a", 0, 0, 0], ["Se", "4i", 0.1689, 0, 0.0732], ["Se", "4i", 0.1722, 0, 0.5735], ["Se", "4i", 0.4937, 0, 0.2551]], "relaxed_in": "r²SCAN+rVV10", "starting_structure": "a calculated one from the Alexandria database"}, "ground_state": {"method": "r²SCAN+rVV10", "program": "our DFT code", "energy_above_hull_meV_per_atom": 23, "magnetic_order": "none"}, "run_times": {"this_property": ["Our DFT code, r²SCAN+rVV10 single point with Bader charges (9 atoms, 450 k-points): 21 s on 16 vCPUs (AMD EPYC)."]}}